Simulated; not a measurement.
{"formula": "Pt6GaSn", "space_group": "P4/mmm", "property": "Bader charges", "method": {"name": "r²SCAN, with Bader's analysis of the density", "program": "our DFT code", "known_error": "In our tests on over 100 crystals, our DFT code's and VASP's mean charges of an element differed by 0.01 e in the median, and by about 0.3 e at most, in perchlorates, where our DFT code's match a calculation with all the electrons."}, "notes": ["Sites are numbered by element in the order of the structure's list, and are given only where an element's atoms differ by 0.05 e or more.", "A Bader charge is not an oxidation state: in a salt it's usually smaller, and in an alloy it also counts how the atoms share the space.", "Our own script averages the atoms' charges, and gives any maximum of the density on a bond between two like atoms of a non-metal or metalloid to those atoms.", "Electrons between the atoms, as in an electride, count as an atom's unless the density has a maximum there.", "The values leave out spin–orbit coupling."], "caution": "The crystal's structure or ground state is in some doubt; see the notes after the results.", "values": {"mean_charges_e": {"Pt": -0.37, "Ga": 1.0, "Sn": 1.24}, "charges_of_unlike_sites_e": {"Pt1": -0.29, "Pt2": -0.46, "Pt3": -0.37}, "mean_basin_volumes_Å3": {"Pt": 16.9, "Ga": 10.3, "Sn": 13.4}}, "structure": {"cell": {"a": 3.969, "c": 7.929}, "sites": [["Pt", "1a", 0, 0, 0], ["Pt", "1b", 0, 0, 0.5], ["Pt", "4i", 0, 0.5, 0.2411], ["Ga", "1c", 0.5, 0.5, 0], ["Sn", "1d", 0.5, 0.5, 0.5]], "relaxed_in": "r²SCAN", "starting_structure": "a calculated one from the Alexandria database"}, "ground_state": {"method": "r²SCAN", "program": "our DFT code", "energy_above_hull_meV_per_atom": 3, "magnetic_order": "none"}, "notes_on_the_results": {"notes": ["The remaining notes are on the crystal's structure and ground state.", "Learned potentials relaxed some other structures of this formula and put them higher, and DFT didn't calculate them, so one may still be lower."]}, "run_times": {"this_property": ["Our DFT code, r²SCAN single point with Bader charges (8 atoms, 810 k-points): 26 s on 4 vCPUs (AMD EPYC)."]}}